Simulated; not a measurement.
{"formula": "Y3Si4", "space_group": "Cmcm", "property": "orbital make-up of the electronic states", "method": {"name": "r²SCAN, with Löwdin's projections of the states", "program": "our DFT code", "known_error": "In our tests on 61 crystals, our DFT code and VASP agreed within 0.05 eV on a centre and 1 point on a share nine times in ten, but another choice of orbitals often changes a share by 10 to 60% of itself, and typically moves a centre by 0.1 eV, or by 0.3 for an early metal's d and 0.7 for a metal's p."}, "notes": ["Our DFT code projects the states on free atoms' orbitals, made orthogonal by Löwdin's method, and our own script averages over energy, so counts and shares are approximate.", "A shell's centre is the mean energy of the middle 80% of its filled states, over all its element's atoms, and its marks are the means around their 10% and 90% points. Its count includes its share of the bonds, so a formally empty shell has one too.", "Energies are from the Fermi level, and states are counted down to −17 eV. A shell may have gaps between its marks, so its centre is a mean and needn't be a level. Weight in a distant band can pull a mark far out, and the centre too.", "Densities of states are of both spins, and are converged to about 5%, except beside narrow peaks and in dips. Those at the Fermi level are averaged over about 0.1 eV, so beside a steep edge they take in its tail.", "The rest of the states lies in shells that aren't named, such as most elements' outer s, or in no orbital, as between the atoms. Most metals' empty p shells aren't projected on, so their neighbours' counts and shares take in part of that weight.", "The d shell of Y is wide enough to take in part of the neighbours' states, so its weight in the filled states and at the Fermi level can be too high."], "values": {"filled_shells": {"Y 4d": {"electrons_per_atom": 2.2, "centre_eV": -2.28, "lower_mark_eV": -7.4, "upper_mark_eV": -0.4}, "Si 3p": {"electrons_per_atom": 2.9, "centre_eV": -3.0, "lower_mark_eV": -7.0, "upper_mark_eV": -1.0}}, "states_at_the_fermi_level_per_eV_per_atom": 0.29, "mean_states_per_eV_per_atom_in_ranges_from_the_fermi_level": {"−1.5 to 0 eV": 0.5, "−0.3 to 0 eV": 0.36, "0 to 0.3 eV": 0.25, "0 to 1.5 eV": 0.37}, "shares_at_the_fermi_level_percent": {"Y 4d": 58, "Si 3p": 29, "the rest": 13}, "states_at_the_fermi_level_per_eV_per_atom_of_its_element": {"Y 4d": 0.4, "Si 3p": 0.15}}, "structure": {"cell": {"a": 3.995, "b": 10.528, "c": 13.698}, "sites": [["Y", "4c", 0, 0.024, 0.25], ["Y", "8f", 0, 0.3184, 0.0983], ["Si", "4a", 0, 0, 0], ["Si", "4c", 0, 0.7443, 0.25], ["Si", "8f", 0, 0.3938, 0.6068]], "relaxed_in": "r²SCAN", "starting_structure": "a calculated one, made by putting other elements into a structure from the Materials Project or the Crystallography Open Database and relaxing it with the learned potential PET-OMat"}, "ground_state": {"method": "r²SCAN", "program": "our DFT code", "energy_above_hull_meV_per_atom": 43, "magnetic_order": "none"}, "notes_on_the_results": {"notes": ["Within 1.5 eV of the Fermi level the density of states, per eV and atom and averaged over about 0.1 eV, is highest (0.78) at −0.60 eV. It stays above half of that from −1.13 to −0.23 eV. Within 1.5 eV of the Fermi level it is lowest (0.24) at +0.20 eV."]}, "run_times": {"this_property": ["Our DFT code, r²SCAN single point with density of states (14 atoms, 300 k-points, 1,620-point k-mesh for the density of states): 33 s on 16 vCPUs (AMD EPYC)."]}}